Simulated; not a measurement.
{"formula": "Fe2Mn0.5V0.5Al", "space_group": "I4mm", "property": "random alloy", "of": {"alloy": "Fe2Mn1-xVxAl", "x": 0.5}, "method": {"name": "r²SCAN on a special quasirandom cell of 64 atoms, at 0 K and without the entropy of mixing", "program": "The DFT code, and icet 4.0 for the arrangement", "known_error": "We have no test on such alloys, and in our tests on eight alloys of two metals, the mixing energy missed the measured or fitted one by 17 meV per atom on average, and by 48 in Cu–Au."}, "notes": ["In our tests on metals, r²SCAN made strong magnets' moments 14% too large on average, and gave moments to many that have no magnetic order, which can also shift a mixing energy.", "The distances are means over each shared site's 14 nearest atoms.", "r²SCAN puts the magnetic metals Cr, Fe and Co too low in energy beside many of their compounds, so one that has been made can seem unstable, most of all where that element is among its competing phases. In our tests, the formation energies of CoSb, Co₂P, Zr₂Co, HfCo₂, FeGe, FeSi and Cr₃Si lay about 0.1 to 0.2 eV per atom above measured ones, but those of Pt's alloys with Cr or Fe (CrPt₃, FePt, FePt₃ and Fe₃Pt) lay about as far below."], "caution": "Some of these results are doubtful; see the notes after them.", "values": {"mixing_energy_meV_per_atom": 31.7, "interaction_parameter_eV_per_shared_site": 0.508, "formation_energy_eV_per_atom": -0.151, "net_spin_moment_μB_per_atom": 0.0, "mean_sizes_of_spin_moments_in_atomic_spheres_μB": {"Fe": 2.24, "Mn": 2.92, "V": 0.08}, "density_g_per_cm3": 6.51, "volume_Å3_per_atom": 12.21, "volume_above_vegards_law_percent": 0.6, "mean_nearest_neighbour_distances_Å": {"Fe–Mn": 2.52, "Fe–V": 2.51, "Mn–Al": 2.9, "V–Al": 2.9}}, "structure": {"cell": {"a": 4.098, "c": 5.818}, "sites": [["Fe", "4b", 0, 0.5, 0], [{"Mn": 0.5, "V": 0.5}, "2a", 0, 0, 0.25], ["Al", "2a", 0, 0, 0.7461]], "relaxed_in": "r²SCAN", "starting_structure": "one between the relaxed Fe2MnAl and Fe2VAl, both begun in the structure of Fe2MnAl, which is a calculated one from the Materials Project"}, "ground_state": {"method": "r²SCAN", "program": "dft", "energy_above_hull_meV_per_atom": 98}, "notes_on_the_results": {"notes": ["Those differ slightly, which adds to the error of any difference between the runs, and can by itself fail a check.", "The cell has no gap in r²SCAN, so HSE06 wasn't run.", "Fe2VAl relaxes far from this structure, into space group Fm-3m, and the mixing energy and Vegard's law are taken from that form.", "Among measured and predicted phases the hull is of Fe3Al (R-3m), Fe2VAl (Fm-3m) and Mn2VAl (Fm-3m), and lies 66 meV per atom below those end members.", "The mixing energy takes the end members on the cell's own k-points, and would be 31.8 meV per atom with them on their usual meshes. In our tests on small cells of metals, the k-points left errors of up to 4 meV per atom in the mixing energy.", "The cell's spins were started in the antiferromagnetic order that was found for Fe2MnAl. No other start was tried, so a lower state may exist, and a real alloy's spins may be disordered. The mixing energy is taken from each end member's own lowest state, which for Fe2VAl has no moments.", "The structure is the supercell's average, in Fe2MnAl's symmetry, and the atoms lie up to 0.05 Å from its sites. A learned potential took the relaxation's first steps, and DFT finished it.", "The formation energy is relative to ferromagnetic bcc Fe, antiferromagnetic δ-Mn (lower in r²SCAN than its usual form), bcc V and fcc Al."]}, "run_times": {"this_property": ["r²SCAN single point, 24 runs: from 4 s (4 atoms, 1,024 k-points, light settings) to 20 s (8 atoms, 512 k-points, spin-polarised, light settings) on 4 vCPUs, summing to 3.2 min.", "r²SCAN relaxation, 8 runs (spin-polarised): from 9 s (4 atoms, 9×9×9 k-mesh, 6 steps) to 51 s (4 atoms, 16×16×16 k-mesh, 5 steps) on 4 vCPUs, summing to 3.7 min.", "r²SCAN single point, 8 runs (8 atoms, spin-polarised): from 19 s (512 k-points, light settings) to 1.9 min (72 k-points) on 4 vCPUs, summing to 6.3 min.", "r²SCAN single point with band energies (8 atoms, 968 k-points, bands at 205 k-points, spin-polarised): 50 s on 4 vCPUs (AMD EPYC).", "The learned potential PET-OMat, first guess at the structure, which DFT may not use (8 atoms): 8 s on 4 vCPUs (Intel Xeon).", "r²SCAN single point, 54 runs: from 5 s (8 atoms, 192 k-points, light settings) to 30 s (8 atoms, 384 k-points, spin-polarised, light settings) on 4 vCPUs (AMD EPYC), summing to 13 min.", "r²SCAN single point, 10 runs (spin-polarised): from 9 s (16 atoms, 250 k-points, light settings) to 6.7 min (64 atoms, 5×5×5 k-mesh) on 16 vCPUs (AMD EPYC), summing to 8.4 min.", "r²SCAN relaxation, 7 runs (8 atoms): from 8 s (245 k-points, 3 steps) to 35 s (128 k-points, spin-polarised, 10 steps) on 4 vCPUs (AMD EPYC), summing to 1.9 min.", "r²SCAN relaxation, 14 runs: from 9 s (16 atoms, 120 k-points, 4 steps) to 8.0 min (64 atoms, 4×4×4 k-mesh, spin-polarised, 7 steps) on 16 vCPUs (AMD EPYC), summing to 14 min.", "r²SCAN single point with band energies, 2 runs (4 atoms, 8×8×8 k-mesh): 5 s (bands at 25 k-points) and 8 s (bands at 216 k-points) on 4 vCPUs (AMD EPYC).", "The learned potential PET-OMat, relaxations of the shaken end members, with the choice of their supercell (64 atoms): 12 s on 4 vCPUs (Intel Xeon).", "icet and the learned potential PET-OMat, search for a special quasirandom structure, and its relaxation to start DFT from (64 atoms): 26 s on 4 vCPUs (Intel Xeon).", "Together these used 7.9 vCPU-hours.", "Its runs, timed or not, include those on its pure end members."]}}